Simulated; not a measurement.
{"formula": "Sr2Ir3ZnGa4", "space_group": "P-4m2", "property": "plasma frequency and Fermi velocity", "method": {"name": "r²SCAN", "program": "The DFT code and BoltzTraP2 26.3.1", "known_error": "In our tests on 28 metals, its plasma frequencies missed the measured ones by 13% in the median and were mostly too high, most of all in the magnets Fe and FeSn, at 1.7 and 2.6 times the measured."}, "notes": ["BoltzTraP2 interpolated the bands from 115 irreducible k-points. The sums over the Fermi surface are at 300 K, without spin–orbit coupling. The plasma frequency is Drude's, unscreened. All electrons are taken to have one mean free path λ, which isn't calculated. Correlations that make electrons heavier are left out."], "values": {"plasma_frequency_eV": 4.13, "rms_fermi_velocity_1e5_m_per_s": 5.31, "resistivity_times_mean_free_path_1e-16_ohm_m2": 15.6, "lowest_plasma_frequency_eV": 3.22, "highest_plasma_frequency_eV": 4.52, "resistivity_times_mean_free_path_along_best_axis_1e-16_ohm_m2": 12.9, "resistivity_times_mean_free_path_along_worst_axis_1e-16_ohm_m2": 27.3}, "structure": {"cell": {"a": 4.275, "c": 10.518}, "sites": [["Sr", "2g", 0, 0.5, 0.2524], ["Ir", "1a", 0, 0, 0], ["Ir", "2g", 0, 0.5, 0.6282], ["Zn", "1b", 0.5, 0.5, 0], ["Ga", "1c", 0.5, 0.5, 0.5], ["Ga", "1d", 0, 0, 0.5], ["Ga", "2g", 0, 0.5, 0.8687]], "relaxed_in": "r²SCAN", "starting_structure": "a calculated one from the Alexandria database"}, "ground_state": {"method": "r²SCAN", "program": "dft", "energy_above_hull_meV_per_atom": 67, "magnetic_order": "none"}, "notes_on_the_results": {"notes": ["The plasma frequency is 4.52 eV in the ab plane and 3.22 along c, with a root mean square of 4.13. On their own k-mesh, these sums have 0.45 states per eV and atom at the Fermi level.", "The resistivity times λ is 12.9 × 10⁻¹⁶ Ω m² in the ab plane and 27.3 along c, with a harmonic mean of 15.6."]}, "run_times": {"this_property": ["r²SCAN single point with band energies (10 atoms, 256 k-points, bands at 50 k-points): 37 s on 4 vCPUs (AMD EPYC).", "r²SCAN single point with band energies, 2 runs (10 atoms, 256 k-points): 18 s (bands at 115 k-points) and 33 s (bands at 320 k-points) on 16 vCPUs (AMD EPYC).", "BoltzTraP2, band interpolation and Boltzmann transport, 2 runs (10 atoms): 5 s (10 bands, 115 irreducible k-points) and 6 s (9 bands, 50 irreducible k-points) on 4 vCPUs (AMD EPYC).", "Together these used 17 vCPU-minutes."]}}